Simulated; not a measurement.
{"formula": "Ba2MnTiSe6", "space_group": "P-3m1", "property": "magnetic moments under pressure", "method": {"name": "r²SCAN+rVV10, from cells of slightly less and more volume with the shape and atoms relaxed, at 0 K", "program": "dft", "known_error": "In our tests of r²SCAN on three strongly magnetic metals, the net moment's fall with pressure was within 12% of the measured one in two of them, but three times too small in YFe₂, and in 29 crystals whose d ln m/d ln V was 1 or more, another meta-GGA found no magnetic order in half, and typically differed by a factor of two in the rest."}, "notes": ["The remaining notes are on the crystal's structure and ground state.", "r²SCAN+rVV10 can give a metal moments that are too large, or that the real one lacks, and can choose the wrong order."], "caution": "Some of these results are doubtful; see the notes after them.", "structure": {"cell": {"a": 6.996, "c": 5.996}, "sites": [["Ba", "2d", "1/3", "2/3", 0.2339], ["Mn", "1a", 0, 0, 0], ["Ti", "1b", 0, 0, 0.5], ["Se", "6i", 0.1669, 0.8331, 0.758]], "relaxed_in": "r²SCAN+rVV10", "starting_structure": "a calculated one, made by putting other elements into a structure from the Materials Project or the Crystallography Open Database and relaxing it with the learned potential PET-OMat"}, "values": {"log_moment_slope_with_log_volume": null, "hydrostatic_bulk_modulus_GPa": null}, "ground_state": {"method": "r²SCAN+rVV10", "program": "dft", "energy_above_hull_meV_per_atom": 33, "magnetic_order": "antiferromagnetic"}, "notes_on_the_results": {"notes": ["Under pressure the cell has a strain that costs next to nothing, so no slope is given.", "In this method a strain lowers the structure's energy, so it is mechanically unstable, and these results are for it with its symmetry kept.", "The remaining notes are on the crystal's structure and ground state.", "A non-collinear magnetic order, of which none was calculated, is likely to be lower.", "The ground state's bands, in r²SCAN+rVV10, touch or overlap only slightly, and that functional can close a real gap."]}, "run_times": {"this_property": ["r²SCAN+rVV10 relaxation in a fixed cell, 5 runs (20 atoms, 168 k-points, spin-polarised, 3 steps): 72 to 96 s each on 16 vCPUs (AMD EPYC), summing to 7.1 min."]}}